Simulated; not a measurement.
{"formula": "YNi2Cu3", "space_group": "P6/mmm", "property": "orbital make-up of the electronic states", "method": {"name": "r²SCAN, with Löwdin's projections of the states", "program": "our DFT code", "known_error": "In our tests on 61 crystals, our DFT code and VASP agreed within 0.05 eV on a centre and 1 point on a share nine times in ten, but another choice of orbitals often changes a share by 10 to 60% of itself, and typically moves a centre by 0.1 eV, or by 0.3 for an early metal's d and 0.7 for a metal's p."}, "notes": ["Our DFT code projects the states on free atoms' orbitals, made orthogonal by Löwdin's method, and our own script averages over energy, so counts and shares are approximate.", "A shell's centre is the mean energy of the middle 80% of its filled states, over all its element's atoms, and its marks are the means around their 10% and 90% points. Its count includes its share of the bonds, so a formally empty shell has one too.", "Energies are from the Fermi level, and states are counted down to −12 eV, or −17 for Y 4d. A shell may have gaps between its marks, so its centre is a mean and needn't be a level. Weight in a distant band can pull a mark far out, and the centre too.", "Densities of states are of both spins, and are converged to about 5%, except beside narrow peaks and in dips. Those at the Fermi level are averaged over about 0.1 eV, so beside a steep edge they take in its tail.", "The rest of the states lies in shells that aren't named, such as most elements' outer s, or in no orbital, as between the atoms. Most metals' empty p shells aren't projected on, so their neighbours' counts and shares take in part of that weight.", "The d shell of Y is wide enough to take in part of the neighbours' states, so its weight in the filled states and at the Fermi level can be too high."], "values": {"filled_shells": {"Y 4d": {"electrons_per_atom": 2.2, "centre_eV": -2.89, "lower_mark_eV": -5.4, "upper_mark_eV": -0.6}, "Ni 3d": {"electrons_per_atom": 9.0, "centre_eV": -1.59, "lower_mark_eV": -3.5, "upper_mark_eV": -0.7}, "Cu 3d": {"electrons_per_atom": 9.7, "centre_eV": -3.32, "lower_mark_eV": -4.4, "upper_mark_eV": -1.8}}, "states_at_the_fermi_level_per_eV_per_atom": 0.35, "mean_states_per_eV_per_atom_in_ranges_from_the_fermi_level": {"−1.5 to 0 eV": 1.53, "−0.3 to 0 eV": 0.31, "0 to 0.3 eV": 0.54, "0 to 1.5 eV": 0.54}, "shares_at_the_fermi_level_percent": {"Ni 3d": 29, "Y 4d": 23, "Cu 3d": 14, "the rest": 34}, "states_at_the_fermi_level_per_eV_per_atom_of_its_element": {"Y 4d": 0.5, "Ni 3d": 0.3, "Cu 3d": 0.1}}, "structure": {"cell": {"a": 4.898, "c": 4.008}, "sites": [["Y", "1a", 0, 0, 0], ["Ni", "2c", "1/3", "2/3", 0], ["Cu", "3g", 0.5, 0, 0.5]], "relaxed_in": "r²SCAN", "starting_structure": "a calculated one from the Open Quantum Materials Database"}, "ground_state": {"method": "r²SCAN", "program": "our DFT code", "energy_above_hull_meV_per_atom": 0, "magnetic_order": "none"}, "notes_on_the_results": {"notes": ["Within 1.5 eV of the Fermi level the density of states, per eV and atom and averaged over about 0.1 eV, is highest (3.10) at −1.20 eV. It stays above half of that from −1.63 to −0.63 eV, which reaches beyond those 1.5 eV. Within 1.5 eV of the Fermi level it is lowest (0.30) at −0.10 eV."]}, "run_times": {"this_property": ["Our DFT code, r²SCAN single point with density of states (6 atoms, 9×9×9 k-mesh, 16×16×16 k-mesh for the density of states): 33 s on 4 vCPUs (AMD EPYC)."]}}